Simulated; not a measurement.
{"formula": "MnSc3Se6", "space_group": "R-3", "property": "Bader charges", "method": {"name": "r²SCAN, with Bader's analysis of the density", "program": "our DFT code", "known_error": "In our tests on over 100 crystals, our DFT code's and VASP's mean charges of an element differed by 0.01 e in the median, and by about 0.3 e at most, in perchlorates, where our DFT code's match a calculation with all the electrons."}, "notes": ["Sites are numbered by element in the order of the structure's list, and are given only where an element's atoms differ by 0.05 e or more.", "A Bader charge is not an oxidation state: in a salt it's usually smaller, and in an alloy it also counts how the atoms share the space.", "Our own script averages the atoms' charges, and gives any maximum of the density on a bond between two like atoms of a non-metal or metalloid to those atoms.", "The remaining notes are on the crystal's structure and ground state.", "r²SCAN can choose the wrong magnetic order, or give one to a crystal that really has none."], "caution": "The crystal's structure or ground state is in some doubt; see the notes after the results.", "structure": {"cell": {"a": 11.079, "c": 13.514}, "sites": [["Mn", "3a", 0, 0, 0], ["Mn", "3b", 0, 0, 0.5], ["Sc", "18f", 0.0579, 0.274, 0.206], ["Se", "18f", 0.0118, 0.2105, 0.3965], ["Se", "18f", 0.0352, 0.1893, 0.8804]], "relaxed_in": "r²SCAN", "starting_structure": "a calculated one from the Alexandria database"}, "values": {"mean_charges_e": {"Mn": 1.21, "Sc": 1.8, "Se": -1.1}, "charges_of_unlike_sites_e": {"Se1": -1.18, "Se2": -1.03}, "mean_basin_volumes_Å3": {"Mn": 11.4, "Sc": 11.3, "Se": 32.3}}, "ground_state": {"method": "r²SCAN", "program": "our DFT code", "energy_above_hull_meV_per_atom": 109, "magnetic_order": "ferromagnetic"}, "notes_on_the_results": {"notes": ["The remaining notes are on the crystal's structure and ground state.", "Calculated moments can open a gap as narrow as this crystal's in one that is really a metal, as r²SCAN's do in TaSe₂, though a real gap may also be wider."]}, "run_times": {"this_property": ["Our DFT code, r²SCAN single point with Bader charges (20 atoms, 128 k-points, spin-polarised): 90 s on 16 vCPUs (Intel Xeon)."]}}